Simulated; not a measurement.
{"formula": "Ti2FeRu", "space_group": "P4/mmm", "property": "relaxed structure and formation energy", "method": {"name": "r²SCAN", "program": "dft", "known_error": "On magnetic metals in our tests, it missed measured formation enthalpies by 0.08 eV per atom and volumes by 2% on average. Its competing phases and elements may have used any of our builds. Put on one zero, their energies agreed within 0.13 meV per atom in nine of ten, but about one magnetic run in fifty ended in another state."}, "notes": ["A learned potential took the relaxation's first steps, and DFT finished it. No distortion of lower symmetry was looked for, except any that an order of spins or orbitals brings, so the crystal may be unstable against one.", "The hull is built from a list of measured and predicted phases of these elements, in the same method. Most of those were relaxed by a learned potential and then loosely by DFT, which in a few left the potential's cell as it was.", "In our tests the cohesive energies of 22 transition metals missed by 0.4 eV per atom on average, and a compound carries its elements' errors in proportion.", "The states at the Fermi level are averaged over about 0.1 eV.", "The formation energy is relative to ω-Ti (lower in r²SCAN than its usual form), ferromagnetic bcc Fe and hcp Ru.", "r²SCAN puts the magnetic metals Cr, Fe and Co too low in energy beside many of their compounds, so one that has been made can seem unstable, most of all where that element is among its competing phases. In our tests, the formation energies of CoSb, Co₂P, Zr₂Co, HfCo₂, FeGe, FeSi and Cr₃Si lay about 0.1 to 0.2 eV per atom above measured ones, but those of Pt's alloys with Cr or Fe (CrPt₃, FePt, FePt₃ and Fe₃Pt) lay about as far below.", "r²SCAN can give a metal moments that are too large, or that the real one lacks, and can choose the wrong order."], "caution": "Some of these results are doubtful; see the notes after them.", "structure": {"cell": {"a": 3.025, "c": 6.005}, "sites": [["Ti", "2g", 0, 0, 0.2425], ["Fe", "1c", 0.5, 0.5, 0], ["Ru", "1d", 0.5, 0.5, 0.5]], "relaxed_in": "r²SCAN", "before_relaxation": {"source": "a calculated one from the Alexandria database", "space_group": "P4/mmm", "cell": {"a": 3.029, "c": 6.027}, "sites": [["Ti", "2g", 0, 0, 0.242], ["Fe", "1c", 0.5, 0.5, 0], ["Ru", "1d", 0.5, 0.5, 0.5]]}}, "values": {"formation_energy_eV_per_atom": -0.522, "energy_above_hull_meV_per_atom": 12, "cohesive_energy_eV_per_atom": 5.6, "band_gap_eV": 0.0, "states_at_fermi_level_per_eV_per_atom": 0.29, "unenhanced_sommerfeld_coefficient_mJ_per_K2_per_mol_of_atoms": 0.68, "density_g_per_cm3": 7.63, "volume_Å3_per_atom": 13.74, "magnetic_order": "ferrimagnetic", "kind_of_order_is_decided_in_this_method": false, "net_moment_μB_per_formula_unit": 0.18, "dimensions_of_bonding": 3, "is_polar": false, "nearest_neighbours_Å": {"Ti–Fe": 2.59, "Ti–Ru": 2.64}, "neighbours": {"Ti": "4 Fe at 2.59 Å, 4 Ru at 2.64 Å and 6 Ti (1 at 2.91, 4 at 3.03 and 1 at 3.09 Å)", "Fe": "8 Ti at 2.59 Å, 2 Ru at 3.00 Å and 4 Fe at 3.03 Å", "Ru": "8 Ti at 2.64 Å, 2 Fe at 3.00 Å and 4 Ru at 3.03 Å"}, "lowest_mixture_of_other_formulas": [{"formula": "TiFe", "space_group": "Pm-3m", "share_of_atoms": 0.5, "formation_energy_eV_per_atom": -0.228, "structure_is_from": "the Materials Project"}, {"formula": "TiRu", "space_group": "Pm-3m", "share_of_atoms": 0.5, "formation_energy_eV_per_atom": -0.839, "structure_is_from": "the Materials Project"}], "energy_above_that_mixture_meV_per_atom": 12}, "notes_on_the_results": {"notes": ["Another structure of this formula, one from the Materials Project in space group Fm-3m, lies 9 meV per atom above the crystal.", "The magnetic order is undecided, since the lowest states are too close to rank with confidence.", "Its electrons could fill whole bands, but these overlap the next by at least 1.39 eV."]}, "run_times": {"relaxation_and_ground_state": ["The learned potential PET-OMat, first guess at the structure, which DFT may not use (4 atoms): 7 s on 4 vCPUs (AMD EPYC).", "r²SCAN single point, 7 runs (spin-polarised): from 13 s (4 atoms, 192 k-points) to 2.1 min (16 atoms, 128 k-points, light settings) on 4 vCPUs, summing to 4.1 min.", "r²SCAN relaxation, 3 runs (4 atoms): from 16 s (648 k-points, 5 steps) to 31 s (576 k-points, spin-polarised, 7 steps) on 4 vCPUs (Intel Xeon), summing to 74 s.", "r²SCAN relaxation, 5 runs (spin-polarised): from 16 s (8 atoms, 288 k-points, 7 steps) to 43 s (16 atoms, 180 k-points, 5 steps) on 16 vCPUs (Intel Xeon), summing to 2.5 min.", "r²SCAN single point, 10 runs: from 7 s (4 atoms, 512 k-points, light settings) to 73 s (8 atoms, 768 k-points, spin-polarised) on 4 vCPUs, summing to 3.5 min.", "r²SCAN single point (8 atoms, 1,936 k-points, spin-polarised): 27 s on 16 vCPUs (Intel Xeon).", "r²SCAN single point with band energies (4 atoms, 3,872 k-points, bands at 337 k-points, spin-polarised): 22 s on 16 vCPUs (Intel Xeon).", "Together these used 90 vCPU-minutes."]}}